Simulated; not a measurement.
{"material": "amorphous SiO₂/largely crystalline HfO₂ with an oxide layer of 75% Ti and 25% Yb", "family": "dipole layers between amorphous silica and largely crystalline hafnia", "design": {"dopant": "Ti", "codopant": "Yb", "share": 25}, "added_cations_1e14_per_cm2": {"Ti": 5.44, "Yb": 1.81}, "method": "Learned potentials made this structure. NEP89 quenched the two films, and PET-MAD relaxed them, and then, with every mass set to 25 u, melted the middle of the stack at 5000 K, held it at 3200 K for 4.5 ps, cooled it to 1400 K in 9 ps and then to 100 K, and relaxed it. r²SCAN in VASP at 420 eV (PAW, Γ point, dipole correction) then relaxed it for up to 12 steps, towards 0.12 eV/Å. Atoms tagged 0 stayed where the potentials put them, and those tagged 2 moved as one body. A threshold shift is the vacuum step of a blank, which is the same stack with a layer of HfO₂, less this stack's. The learned potential is poor for open 4f shells, so it melted Lu in place of Yb, and only the DFT relaxation tells the two apart. There Yb is trivalent, with its 4f electrons held in the core, so their levels are left out of the gap. Our DFT code has no PAW file of Eu, Gd or Yb with 4f in the core, so VASP calculated these cells. The undoped ones are our DFT code's.", "check_against_measurements": "This method missed its check: for six elements, differences between mean shifts were 0.32 V off, where 0.25 was allowed and predicting no change gives 0.44. That supports a large change's direction, and not its size. The other quantities are unchecked. Measured with Ti alone, in other stacks: about +0.25 V for 1 nm of its oxide (Maeng et al., Applied Physics Letters 96, 082905, 2010). No measured shift was compared for Yb.", "limits": "There is no silicon channel, gate metal or fixed charge, and the layer was put at the interface by hand. The potentials have no explicit long-range electrostatics. PET-MAD's energies favour large dipoles more than r²SCAN's do, so it probably exaggerates differences between layers. The slab's free faces can set its gap. The melt's height is fixed by an assumed volume for each oxide, which the added thickness mostly repeats.", "note": "This is one small glass. Its step scatters from glass to glass by 0.6 to 1.2 V, depending on the layer, so only the mean of many is a prediction. A state's shares are of its weight inside VASP's PAW spheres, and another division would give other shares.", "zero_of_the_shifts": "The blank only adds HfO₂ to HfO₂, which should shift nothing, yet its vacuum step lies 0.26 ± 0.05 V from that of the stack with no layer, for an unknown cause. So the zero of these shifts is unsure by about that much, and those from the blank were mostly more negative than the measured ones. This layer's mean shift is negative from the blank and positive from the stack with no layer, so the calculation doesn't show which way it moves a threshold.", "threshold_shift_of_all_cells_V": {"mean": -0.087, "standard_error": 0.07, "cells": 126, "mean_from_the_stack_with_no_layer": 0.182}, "left_out_of_the_mean_because": "the gap was under 0.2 eV", "r2SCAN": {"vacuum_step_hafnia_less_silica_eV": -3.917, "slab_gap_eV": 0.053, "highest_filled_state_shares": {"Si": 0.02, "O": 0.97, "Hf": 0.0, "Yb": 0.0, "Ti": 0.0}, "lowest_empty_state_shares": {"Si": 0.0, "O": 0.07, "Hf": 0.03, "Yb": 0.0, "Ti": 0.89}, "threshold_shift_V": 2.513, "largest_force_left_eV_per_angstrom": 0.492, "dopants": {"Ti": {"effective_coordination_number": 4.33, "oxygen_bond_angstrom": 1.883, "share_of_its_oxygens_on_Si": 0.2, "share_of_its_oxygens_on_Hf": 0.76}, "Yb": {"effective_coordination_number": 4.56, "oxygen_bond_angstrom": 2.182, "share_of_its_oxygens_on_Si": 0.56, "share_of_its_oxygens_on_Hf": 0.44}}, "Si_O_Si_bridges": 44, "oxygens_on_one_Si": 9, "O_O_bonds": 0}, "structure_from_the_learned_potentials": {"cell_angstrom": [10.5, 10.5, 29.0], "elements": "Si O Si O O Si Si O Si O O O O Si O Si O O O O Si O Si O O Si Si Si O O O O Si O O Si O O O Si O O O Si O Si O O O O O O O Si Si O O O O O O O Si Si Si O Si O O Si O O O Hf O O O Hf Hf O Hf O O O O O O O O O O Hf O O O Hf O O O Hf O O O O O Hf O O O Hf O Hf O Hf Hf O Hf O O O O O Hf Hf O Hf Hf O O O Hf O Hf Hf O O Hf O O O Hf O Hf Hf Yb O O O Ti O O O O O O O O Ti O O O Ti Ti Yb Ti O Ti", "tags": "00001100011011111111101000011110101011010100110101001100111000000000110012211121221212212221111111212211222122122122121112221111221221122122211111111111111111111111111", "positions_angstrom": [[4.75, 7.036, 8.691], [2.42, 5.132, 5.945], [0.911, 1.338, 6.21], [9.968, 1.146, 5.441], [8.457, 1.144, 12.063], [7.915, 6.455, 8.843], [4.015, 5.354, 6.323], [6.361, 6.863, 8.901], [9.177, 10.267, 5.874], [0.0, 8.567, 9.947], [5.854, 1.819, 11.804], [8.077, 5.046, 8.044], [1.965, 0.424, 13.765], [4.476, 1.035, 11.285], [8.406, 5.908, 10.403], [0.178, 8.476, 11.526], [2.316, 5.444, 10.606], [9.547, 7.576, 12.202], [4.598, 0.975, 9.651], [2.414, 7.926, 9.579], [1.296, 4.846, 9.413], [4.184, 5.686, 7.932], [2.938, 7.006, 10.934], [8.884, 2.545, 8.156], [4.571, 6.675, 5.534], [6.017, 2.934, 6.298], [1.333, 4.062, 6.538], [7.332, 1.86, 11.123], [1.663, 7.895, 11.928], [8.76, 6.476, 14.405], [4.244, 10.099, 11.933], [9.097, 10.41, 7.514], [9.052, 4.502, 10.884], [2.568, 8.235, 5.554], [3.192, 1.946, 11.793], [8.727, 3.839, 7.182], [0.009, 9.958, 12.136], [7.157, 1.12, 9.693], [7.56, 3.459, 6.093], [8.374, 7.772, 15.397], [10.188, 4.301, 6.545], [7.945, 3.339, 10.854], [1.618, 2.688, 5.704], [0.97, 7.788, 8.906], [0.639, 6.18, 8.824], [9.985, 0.88, 11.568], [4.386, 8.223, 7.63], [0.543, 1.971, 12.162], [6.209, 0.022, 7.55], [9.932, 0.887, 9.968], [0.701, 8.116, 7.372], [10.209, 9.089, 5.353], [0.006, 4.138, 10.244], [1.997, 1.772, 12.882], [6.171, 10.5, 5.92], [0.667, 1.459, 7.81], [8.769, 7.633, 8.272], [3.852, 7.2, 12.504], [4.426, 6.991, 10.255], [5.818, 1.536, 5.458], [7.659, 10.104, 5.344], [1.819, 3.884, 8.06], [4.148, 8.184, 6.008], [5.887, 1.155, 8.659], [1.2, 8.951, 6.068], [4.926, 4.071, 5.905], [9.696, 1.158, 8.4], [5.078, 9.391, 5.418], [9.889, 2.659, 14.91], [8.522, 6.5, 12.732], [1.77, 10.483, 6.08], [5.759, 2.565, 7.868], [4.125, 7.858, 19.557], [4.288, 2.475, 23.232], [0.288, 9.479, 21.644], [6.609, 4.189, 19.936], [1.416, 0.838, 19.691], [5.4, 9.421, 19.518], [6.954, 7.725, 22.129], [9.365, 0.665, 19.849], [4.291, 5.974, 23.231], [3.145, 0.726, 23.654], [6.7, 0.638, 19.859], [5.587, 7.724, 23.601], [3.598, 2.414, 18.114], [0.29, 5.977, 21.643], [5.539, 9.478, 21.645], [3.778, 5.877, 18.242], [0.336, 4.225, 23.598], [8.064, 2.475, 21.84], [8.067, 5.975, 21.838], [1.112, 2.88, 15.858], [6.651, 7.634, 20.049], [9.564, 10.136, 17.621], [4.143, 0.546, 19.744], [5.263, 5.908, 19.597], [1.242, 4.282, 19.997], [1.303, 6.148, 17.914], [8.395, 4.225, 23.651], [0.119, 6.119, 19.579], [5.536, 2.476, 21.645], [3.147, 7.726, 23.653], [2.306, 5.926, 14.249], [1.418, 7.751, 19.981], [0.285, 2.474, 21.641], [9.54, 2.474, 23.228], [3.144, 4.226, 23.656], [6.878, 9.041, 18.015], [5.586, 4.224, 23.601], [9.543, 9.474, 23.232], [6.762, 0.313, 16.281], [9.54, 5.974, 23.229], [0.338, 0.726, 23.6], [7.621, 4.114, 18.01], [1.703, 4.225, 22.128], [2.817, 9.476, 21.841], [2.836, 0.511, 18.081], [5.539, 5.975, 21.644], [1.614, 9.292, 17.99], [9.364, 7.838, 19.472], [0.958, 3.074, 17.866], [8.397, 0.727, 23.656], [4.29, 9.476, 23.23], [6.953, 0.725, 22.13], [6.622, 6.01, 18.047], [0.068, 9.549, 19.401], [5.391, 7.094, 13.767], [6.422, 2.431, 17.983], [2.814, 2.476, 21.843], [2.818, 5.974, 21.841], [5.162, 2.388, 19.554], [5.587, 0.727, 23.603], [1.703, 0.725, 22.126], [2.667, 4.213, 18.418], [4.09, 4.123, 19.91], [8.065, 9.476, 21.848], [1.705, 7.725, 22.127], [4.414, 9.77, 17.53], [8.396, 7.722, 23.655], [0.338, 7.727, 23.6], [6.953, 4.225, 22.127], [9.084, 4.914, 12.574], [7.87, 0.756, 18.144], [10.489, 2.357, 19.525], [0.214, 9.905, 15.819], [8.83, 7.315, 16.891], [0.868, 8.025, 15.171], [6.963, 6.842, 12.62], [3.328, 4.553, 14.53], [2.958, 7.477, 16.526], [4.976, 5.268, 14.426], [1.689, 1.015, 16.414], [2.241, 3.018, 13.985], [8.932, 2.516, 18.21], [7.958, 4.317, 16.028], [2.764, 4.242, 16.246], [4.678, 8.905, 14.645], [2.71, 7.541, 18.297], [0.229, 4.934, 15.668], [6.72, 7.808, 15.424], [9.059, 5.153, 18.954], [5.766, 9.4, 16.186], [1.502, 6.549, 15.818], [3.019, 9.156, 13.261], [9.234, 4.39, 14.823], [8.952, 9.168, 14.939], [7.822, 7.438, 18.427]]}, "structure_after_r2SCAN": {"cell_angstrom": [10.5, 10.5, 29.0], "elements": "Si O Si O O Si Si O Si O O O O Si O Si O O O O Si O Si O O Si Si Si O O O O Si O O Si O O O Si O O O Si O Si O O O O O O O Si Si O O O O O O O Si Si Si O Si O O Si O O O Hf O O O Hf Hf O Hf O O O O O O O O O O Hf O O O Hf O O O Hf O O O O O Hf O O O Hf O Hf O Hf Hf O Hf O O O O O Hf Hf O Hf Hf O O O Hf O Hf Hf O O Hf O O O Hf O Hf Hf Yb O O O Ti O O O O O O O O Ti O O O Ti Ti Yb Ti O Ti", "tags": "00001100011011111111101000011110101011010100110101001100111000000000110012211121221212212221111111212211222122122122121112221111221221122122211111111111111111111111111", "positions_angstrom": [[4.75, 7.036, 8.691], [2.42, 5.132, 5.945], [0.911, 1.338, 6.21], [9.968, 1.146, 5.441], [8.412, 1.191, 12.082], [7.918, 6.501, 8.796], [4.015, 5.354, 6.323], [6.361, 6.863, 8.901], [9.177, 10.267, 5.874], [0.133, 8.746, 9.914], [5.805, 1.834, 11.772], [8.077, 5.046, 8.044], [1.852, 0.426, 13.684], [4.45, 1.02, 11.238], [8.404, 5.857, 10.508], [0.188, 8.504, 11.479], [2.306, 5.412, 10.622], [9.62, 7.48, 12.044], [4.579, 0.941, 9.616], [2.445, 7.846, 9.529], [1.303, 4.836, 9.399], [4.184, 5.686, 7.932], [2.944, 6.984, 10.908], [8.884, 2.545, 8.156], [4.571, 6.675, 5.534], [6.017, 2.934, 6.298], [1.333, 4.062, 6.538], [7.283, 1.841, 11.098], [1.686, 7.946, 11.886], [8.762, 6.38, 14.158], [4.231, 10.117, 11.963], [9.097, 10.41, 7.514], [9.063, 4.373, 10.812], [2.568, 8.235, 5.554], [3.139, 1.918, 11.684], [8.727, 3.839, 7.182], [-0.114, 9.941, 12.188], [7.137, 1.048, 9.702], [7.56, 3.459, 6.093], [8.416, 7.655, 15.154], [10.188, 4.301, 6.545], [7.882, 3.301, 10.724], [1.618, 2.688, 5.704], [0.97, 7.788, 8.906], [0.603, 6.183, 8.891], [9.919, 0.866, 11.554], [4.386, 8.223, 7.63], [0.494, 1.972, 12.092], [6.209, 0.022, 7.55], [9.88, 0.874, 9.968], [0.701, 8.116, 7.372], [10.209, 9.089, 5.353], [0.004, 4.067, 10.162], [1.957, 1.774, 12.771], [6.171, 10.5, 5.92], [0.667, 1.459, 7.81], [8.841, 7.654, 8.43], [3.836, 7.208, 12.489], [4.444, 6.954, 10.263], [5.818, 1.536, 5.458], [7.659, 10.104, 5.344], [1.819, 3.884, 8.06], [4.148, 8.184, 6.008], [5.887, 1.155, 8.659], [1.2, 8.951, 6.068], [4.926, 4.071, 5.905], [9.696, 1.158, 8.4], [5.078, 9.391, 5.418], [9.986, 2.571, 14.813], [8.505, 6.387, 12.348], [1.77, 10.483, 6.08], [5.759, 2.565, 7.868], [4.317, 7.828, 19.364], [4.429, 2.451, 23.058], [0.429, 9.455, 21.47], [6.787, 4.165, 19.79], [1.556, 0.85, 19.517], [5.552, 9.418, 19.345], [7.095, 7.701, 21.956], [9.521, 0.614, 19.653], [4.431, 5.95, 23.057], [3.286, 0.702, 23.48], [6.859, 0.614, 19.692], [5.728, 7.699, 23.428], [3.752, 2.391, 17.976], [0.431, 5.953, 21.47], [5.679, 9.454, 21.472], [3.926, 5.848, 18.077], [0.476, 4.201, 23.425], [8.205, 2.451, 21.667], [8.207, 5.951, 21.665], [1.201, 2.862, 15.742], [6.823, 7.621, 19.888], [9.781, 10.174, 17.36], [4.296, 0.519, 19.581], [5.423, 5.885, 19.426], [1.437, 4.279, 19.85], [1.415, 6.144, 17.728], [8.535, 4.201, 23.478], [0.267, 6.076, 19.41], [5.676, 2.452, 21.471], [3.287, 7.702, 23.479], [2.266, 5.921, 14.128], [1.589, 7.668, 19.843], [0.426, 2.45, 21.467], [9.68, 2.45, 23.055], [3.284, 4.202, 23.483], [7.041, 9.04, 17.86], [5.726, 4.2, 23.427], [9.683, 9.45, 23.058], [6.966, 0.322, 16.125], [9.68, 5.95, 23.055], [0.479, 0.702, 23.427], [7.772, 4.086, 17.858], [1.844, 4.201, 21.954], [2.957, 9.452, 21.668], [2.973, 0.498, 17.899], [5.679, 5.951, 21.47], [1.887, 9.266, 17.98], [9.555, 7.812, 19.247], [1.089, 3.086, 17.746], [8.537, 0.703, 23.482], [4.431, 9.451, 23.057], [7.094, 0.701, 21.957], [6.79, 5.981, 17.907], [0.223, 9.545, 19.174], [5.451, 7.111, 13.632], [6.575, 2.414, 17.836], [2.954, 2.452, 21.669], [2.958, 5.95, 21.668], [5.313, 2.354, 19.389], [5.727, 0.703, 23.429], [1.843, 0.7, 21.953], [2.83, 4.172, 18.252], [4.274, 4.106, 19.733], [8.206, 9.452, 21.674], [1.846, 7.701, 21.954], [4.599, 9.785, 17.361], [8.537, 7.698, 23.482], [0.478, 7.702, 23.426], [7.093, 4.201, 21.954], [9.109, 4.768, 12.474], [8.036, 0.734, 17.956], [10.627, 2.335, 19.363], [0.134, 10.121, 15.235], [8.92, 7.258, 16.667], [1.007, 8.225, 14.972], [6.959, 6.852, 12.458], [3.366, 4.57, 14.368], [3.034, 7.432, 16.319], [5.002, 5.286, 14.28], [1.774, 1.013, 16.308], [2.266, 3.002, 13.865], [9.069, 2.484, 18.056], [8.03, 4.287, 15.868], [2.881, 4.175, 16.094], [4.791, 8.958, 14.526], [2.85, 7.51, 18.138], [0.289, 4.9, 15.511], [6.764, 7.736, 15.294], [9.241, 5.072, 18.786], [5.922, 9.411, 16.008], [1.498, 6.654, 15.644], [2.996, 9.132, 13.268], [9.301, 4.35, 14.646], [8.928, 9.082, 14.69], [7.977, 7.441, 18.248]]}, "run_times": ["melt and quench of 2 cells with the learned potential PET-MAD, 64 runs (167 atoms): 2,597 to 5,814 s each on 4 vCPUs (AMD EPYC, Intel Xeon).", "r²SCAN relaxation in VASP, 128 runs (167 atoms): 1,083 to 16,173 s each on 16 vCPUs (AMD EPYC, Intel Xeon).", "HSE06 single point in VASP, 4 runs (167 atoms): 1,856 to 2,210 s each on 16 vCPUs (AMD EPYC, Intel Xeon)."]}